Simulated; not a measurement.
{"formula": "TaNb3Zn8", "space_group": "P3m1", "property": "optical response and colour of a metal", "method": {"name": "r²SCAN", "program": "dft", "known_error": "In our tests on 21 metals, its reflectance near 633 nm missed the measured one by 4 percentage points in the median, but by 19 to 28 in copper, TiN and AuAl₂, and in an earlier test by 38 in VN."}, "notes": ["The spectrum is that of independent particles, without local fields or spin–orbit coupling. The free electrons' damping isn't calculated, but taken as 0.1 eV. The transitions between bands are smeared by 0.1 eV, and their lifetimes, which would smooth peaks and dips, are left out.", "A reflectance is a flat surface's at normal incidence, and the colour is that of its mirror reflection in daylight. They and ε are means over polarisations. The film is free-standing and has that mean ε, and the sunlight is AM1.5G. The sphere is far smaller than the wavelength, and a value for a range is a mean over photon energy.", "The lowest plasmon is taken as the first energy at which ε₁ rises through zero with an ε₂ under 2, or under 5 if that zero is sharp. The strongest peak of energy loss can lie far higher. Over 8 eV ε₁ often grazes zero, so the plasmon can be many eV wide, and another zero could have counted. Its energy hasn't been tested against measurement."], "structure": {"cell": {"a": 5.026, "c": 8.058}, "sites": [["Ta", "1a", 0, 0, 0], ["Nb", "1a", 0, 0, 0.3626], ["Nb", "1b", "1/3", "2/3", 0.4999], ["Nb", "1b", "1/3", "2/3", 0.8628], ["Zn", "1c", "2/3", "1/3", 0.4311], ["Zn", "1c", "2/3", "1/3", 0.9313], ["Zn", "3d", 0.4942, 0.5058, 0.1809], ["Zn", "3d", 0.8392, 0.1608, 0.6815]], "relaxed_in": "r²SCAN", "starting_structure": "a guess, made by putting other elements into another crystal's structure, and relaxing or resizing it with learned potentials"}, "values": {"unscreened_plasma_energy_of_free_electrons_eV": 2.43, "least_unscreened_plasma_energy_over_polarisations_eV": 2.29, "polarisation_of_plasmon_and_onset": "along c", "lowest_plasmon_eV": 16.87, "interband_onset_eV": null, "reflectance_percent": {"450 nm": 48, "550 nm": 52, "633 nm": 58, "650 nm": 60}, "permittivity_at_633_nm": {"ε1": -3.9, "ε2": 20}, "interband_ε2": {"0.5 eV": 72, "0.75 eV": 45, "1 eV": 43, "1.25 eV": 43, "1.5 eV": 36, "2 eV": 19, "3 eV": 13, "5 eV": 8.5}, "plasmonic_quality_−ε1/ε2_at_633_nm": 0.2, "colour_CIELAB": {"L*": 78, "a*": 1, "b*": 5, "C*": 5}, "sunlight_absorbed_by_an_opaque_piece_percent": 41, "daylight_through_a_10_nm_film_percent": 25, "width_of_hyperbolic_range_eV": 0.0, "absorption_of_a_small_sphere_in_water_um2_per_um3": {"400 to 700 nm": 16, "700 to 1350 nm": 3.6}, "mean_interband_ε2_from_800_to_2500_nm": 46}, "ground_state": {"method": "r²SCAN", "program": "dft", "energy_above_hull_meV_per_atom": 3, "magnetic_order": "none"}, "notes_on_the_results": {"notes": ["The free electrons' plasma energy is 2.43 eV (2.3 across c and 2.7 along c). The plasmon is given for light polarised along c, where the crystal conducts best. That polarisation's ε₁ first rises through zero at 0.21 eV, but with an ε₂ of 147 that is too damped to count as a plasmon. The lowest zero that is sharp, or has little loss, is the plasmon at 16.87 eV.", "Up to 8 eV, the mean ε₂ of the transitions between bands has a local peak of 13 at 6.5 eV. For light polarised along c, the ε₂ of the transitions between bands is already over 1 at 0.3 eV, the lowest energy that is looked at, so no onset is given. A clear window, in which it stays under 1 just above the plasmon, is looked for only where the plasmon lies under 5 eV.", "At 633 nm, depending on the polarisation, it reflects 57% across c and 60% along c, a contrast of 3 points.", "Between 0.5 and 5 eV, a small sphere of it in water absorbs with its most prominent peak at 4.52 eV, where its cross-section for each volume is 51 μm² per μm³ and ε is −0.36 + 7.5i for the polarisation that absorbs most. The sphere's plasmon needs ε₁ near −3.5 and a small ε₂.", "From 0.56 eV to 1.63 eV, ε₁ is negative for one polarisation and positive for another, and that is the widest of several such stretches. But to count as hyperbolic it has to be larger in size than ε₂ in both, and no such range is 0.05 eV wide. Within that stretch it comes nearest at 0.76 eV, where ε is 27 + 34i across c and −28 + 67i along c."]}, "run_times": {"this_property": ["r²SCAN single point with independent-particle optics (12 atoms, 450 k-points, 151 bands, k·p interpolation between the k-points): 2.2 min on 4 vCPUs (AMD EPYC)."]}}